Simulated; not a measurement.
{"formula": "AgZrSi2O7", "space_group": "C2", "property": "band gap and magnetic moments under pressure", "method": {"name": "r²SCAN, from cells of slightly less and more volume with the shape and atoms relaxed, at 0 K", "program": "dft", "known_error": "In our tests of r²SCAN on nine mostly stiff crystals without moments, the gap's dE/d ln V was on average 1.0 eV from the measured one and its dE/dP 7 meV per GPa, though a soft crystal's error per GPa can be many times that, and those tests say nothing of a magnet's slopes."}, "notes": ["The remaining notes are on the crystal's structure and ground state.", "r²SCAN can choose the wrong magnetic order, or give one to a crystal that really has none."], "caution": "Some of these results are doubtful; see the notes after them.", "values": {"gap_slope_with_pressure_meV_per_GPa": 12.1, "gap_slope_with_log_volume_eV": -1.85, "least_direct_gap_slope_with_log_volume_eV": -1.74, "log_moment_slope_with_log_volume": -0.11, "hydrostatic_bulk_modulus_GPa": 153}, "structure": {"cell": {"a": 6.837, "b": 8.579, "c": 4.77, "beta": 103.77}, "sites": [["Ag", "2a", 0, 0, 0], ["Zr", "2a", 0, 0.6168, 0], ["Si", "4c", 0.2041, 0.2903, 0.4141], ["O", "2b", 0, 0.2321, 0.5], ["O", "4c", 0.1214, 0.8015, 0.2866], ["O", "4c", 0.1718, 0.4559, 0.251], ["O", "4c", 0.2463, 0.6535, 0.7999]], "relaxed_in": "r²SCAN", "starting_structure": "a calculated one from the Open Quantum Materials Database"}, "ground_state": {"method": "r²SCAN", "program": "dft", "energy_above_hull_meV_per_atom": 72, "band_gap_eV": 0.77, "magnetic_order": "antiferromagnetic"}, "notes_on_the_results": {"notes": ["With 2% less and more volume (steps of 0.02 in ln V), and the shape and atoms relaxed, in the same magnetic order, the pressure changes by +3.19 and −2.92 GPa, which is a bulk modulus of 153 GPa. Each 1% of volume changes a by 0.36%, b by 0.32% and c by 0.36%, and the angles too.", "The r²SCAN gap changes by +36 meV when squeezed and by −38 meV when stretched, so dE/d ln V is −1.85 eV and dE/dP is 12.1 meV per GPa.", "The least direct gap changes by +34 meV when squeezed and by −36 meV when stretched, so its dE/d ln V is −1.74 eV and its dE/dP is 11.4 meV per GPa.", "The integral of the spin density's size, which is 0.09 μB per atom, changes by +0.18% when squeezed and by −0.26% when stretched, so d ln m/d ln V is −0.11.", "Its elastic constants didn't settle whether the structure is mechanically stable, and these results are for it with its symmetry kept.", "The remaining notes are on the crystal's structure and ground state.", "Without a U, the gap in r²SCAN of a compound with moments on an open d shell can be several times too narrow."]}, "run_times": {"this_property": ["r²SCAN relaxation in a fixed cell, 7 runs (22 atoms, 144 k-points, spin-polarised): from 46 s (3 steps) to 63 s (5 steps) on 16 vCPUs (AMD EPYC), summing to 6.1 min.", "r²SCAN single point with band energies, 3 runs (22 atoms, 144 k-points, bands at 52 k-points, spin-polarised): 30 to 36 s each on 16 vCPUs (AMD EPYC), summing to 99 s.", "Together these used 2.1 vCPU-hours."]}}